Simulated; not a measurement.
{"formula": "Fe4Al13", "space_group": "C2/m", "property": "relaxed structure and ground state", "method": {"name": "vdW-DF2", "program": "VASP 6.6.1", "in_general": "The crystal is relaxed with density functional theory in VASP, a plane-wave PAW code, using vdW-DF2, a nonlocal van der Waals functional, with spin. DFT starts from a learned potential's guess (PET-MAD or PET-OMat) where that lies near the starting structure, and from the starting structure too where the guess goes far. A few collinear magnetic orders are tried wherever a moment survives, and the relaxation keeps the starting symmetry unless such an order lowers it. All this is at 0 K, for perfectly ordered crystals, without zero-point energy, spin–orbit coupling or a Hubbard U. VASP gives the energies, forces and stresses, and our own optimiser moves the atoms and the cell, with the stress corrected for the finite cutoff."}, "values": {"volume_Å3_per_atom": 14.9, "density_g_per_cm3": 3.76, "formation_energy_eV_per_atom": -0.343, "band_gap_eV": 0.0, "magnetic_order": "none"}, "structure": {"cell": {"a": 15.582, "b": 8.141, "c": 12.584, "beta": 107.78}, "sites": [["Fe", "4i", 0.0982, 0, 0.5139], ["Fe", "4i", 0.0981, 0, 0.876], ["Fe", "4i", 0.4085, 0, 0.5108], ["Fe", "4i", 0.4143, 0, 0.1184], ["Fe", "8j", 0.1794, 0.2906, 0.2217], ["Al", "2a", 0, 0, 0], ["Al", "4h", 0, 0.2497, 0.5], ["Al", "4i", 0.0211, 0, 0.6702], ["Al", "4i", 0.175, 0, 0.2174], ["Al", "4i", 0.1959, 0, 0.7279], ["Al", "4i", 0.2584, 0, 0.5342], ["Al", "4i", 0.2619, 0, 0.9683], ["Al", "4i", 0.4132, 0, 0.7114], ["Al", "4i", 0.426, 0, 0.9197], ["Al", "4i", 0.4334, 0, 0.3262], ["Al", "8j", 0.0075, 0.2337, 0.1699], ["Al", "8j", 0.1321, 0.2138, 0.3903], ["Al", "8j", 0.137, 0.2208, 0.0213], ["Al", "8j", 0.179, 0.2789, 0.8351], ["Al", "8j", 0.1858, 0.2798, 0.6107]], "relaxed_in": "vdW-DF2", "starting_structure": "a calculated one from the Materials Project", "before_relaxation": {"space_group": "C2/m", "cell": {"a": 15.302, "b": 7.987, "c": 12.301, "beta": 107.75}, "sites": [["Fe", "4i", 0.0967, 0, 0.5145], ["Fe", "4i", 0.0979, 0, 0.8763], ["Fe", "4i", 0.4092, 0, 0.5121], ["Fe", "4i", 0.4154, 0, 0.118], ["Fe", "8j", 0.1806, 0.2944, 0.2231], ["Al", "2a", 0, 0, 0], ["Al", "4h", 0, 0.251, 0.5], ["Al", "4i", 0.0206, 0, 0.6709], ["Al", "4i", 0.1748, 0, 0.2184], ["Al", "4i", 0.1942, 0, 0.7283], ["Al", "4i", 0.2599, 0, 0.544], ["Al", "4i", 0.263, 0, 0.9627], ["Al", "4i", 0.4147, 0, 0.7135], ["Al", "4i", 0.426, 0, 0.9202], ["Al", "4i", 0.434, 0, 0.3266], ["Al", "8j", 0.0072, 0.2342, 0.1689], ["Al", "8j", 0.1318, 0.2133, 0.3906], ["Al", "8j", 0.1376, 0.2186, 0.0223], ["Al", "8j", 0.1778, 0.2797, 0.8352], ["Al", "8j", 0.1853, 0.2827, 0.6111]]}}, "notes_on_the_results": {"notes": ["Relaxed Fe₄Al₁₃: space group C2/m, 51 atoms in the primitive cell, 14.90 Å³ per atom, 3.76 g/cm³", "Neighbours: Fe1 and Fe2 have 10 Al at 2.43 to 2.74 Å. Fe3 has 10 Al at 2.45 to 2.80 Å and 1 Fe at 2.94 Å. Fe4 has 11 Al at 2.49 to 2.88 Å. Fe5 has 9 Al at 2.37 to 2.64 Å. Al1 has 2 Fe at 2.50 Å and 10 Al (4 at 2.74, 4 at 2.84 and 2 at 3.22 Å) [distorted cuboctahedron]. Al2 has 4 Fe (2 at 2.51 and 2 at 2.52 Å) and 8 Al at 2.81 to 2.94 Å. Al3 has 3 Fe (1 at 2.49, 1 at 2.50 and 1 at 2.60 Å) and 7 Al (1 at 2.60, 2 at 2.86 and 4 at 2.90 Å). Al4 has 2 Fe at 2.37 Å (176° apart) and 11 Al at 2.96 to 3.22 Å. Al5 and Al9 have 4 Fe at 2.52 to 2.74 Å and 7 Al at 2.56 to 2.89 Å. Al6 and Al7 have 2 Fe at 2.43 to 2.54 Å and 10 Al at 2.74 to 2.97 Å. Al8 has 4 Fe (1 at 2.50, 2 at 2.54 and 1 at 2.88 Å) and 7 Al at 2.57 to 2.74 Å. Al10 has 3 Fe (1 at 2.47, 1 at 2.54 and 1 at 2.68 Å) and 7 Al at 2.58 to 2.94 Å. Al11 has 3 Fe (1 at 2.47, 1 at 2.58 and 1 at 2.60 Å) and 9 Al at 2.71 to 3.14 Å. Al12, Al14 and Al15 have 3 Fe at 2.49 to 2.80 Å and 9 Al at 2.65 to 3.12 Å. Al13 has 3 Fe (1 at 2.47, 1 at 2.50 and 1 at 2.83 Å) and 9 Al at 2.66 to 3.14 Å.", "Formation energy: −0.343 eV per atom, from ferromagnetic bcc Fe (space group Im-3m) and fcc Al (space group Fm-3m).", "Magnetism: no moments. No lower state came from starting with parallel or opposed spins. The first, coarse run had moments, which died in the relaxation.", "Band gap (vdW-DF2): none, so it is a metal. The density of states at the Fermi level, averaged over about 0.1 eV, is 0.37 per eV per atom."]}, "run_times": {"this_calculation": ["The learned potential PET-OMat, first guess at the structure, which DFT may not use (51 atoms): 12 s on 4 vCPUs (AMD EPYC).", "VASP, vdW-DF2 single point, 13 runs (51 atoms): from 3.6 min (9 k-points, spin-polarised, light settings) to 19 min (30 k-points, spin-polarised, light settings) on 32 vCPUs, summing to 2.7 h.", "The learned potential PET-OMat, finite-difference Hessian to precondition DFT's relaxation, 4 runs (51 atoms): 15 to 30 s each on 4 vCPUs, summing to 90 s.", "VASP, vdW-DF2 relaxation, 4 runs (51 atoms, 30 k-points, spin-polarised): from 91 min (6 steps) to 3.0 h (10 steps) on 32 vCPUs, summing to 8.7 h.", "VASP, vdW-DF2 single point with band energies (51 atoms, 72 k-points, bands at 77 k-points): 60 min on 32 vCPUs (Intel Xeon).", "Together these used 397 vCPU-hours."]}}